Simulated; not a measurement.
{"formula": "In5As3Se3", "space_group": "Pmm2", "property": "infrared spectrum", "method": {"name": "r²SCAN+rVV10, from the harmonic vibrations at Γ and the Born charges, with the response to a field in r²SCAN", "program": "dft", "known_error": "In our tests of r²SCAN on 200 measured infrared and Raman lines of 41 crystals, half of the frequencies were within 1.6% and nine in ten within 7%, soft ones worst, but no intensity was compared with a measurement."}, "notes": ["By symmetry, the optical modes are 4A2, seen in Raman spectra alone; and 10A1 + 6B1 + 10B2, seen in both Raman and infrared spectra.", "Only a few kinds of bond are examined in naming a mode's motion, so it may also stretch others.", "The lines are at their harmonic, transverse frequencies. Stability away from Γ wasn't calculated. Intensities are areas, averaged over directions and for a mole of the formula as it's written. A relative one has the largest as 100, and is null where symmetry forbids the line. Brackets give the direction of the field that is absorbed. Only the main shares of the kinetic energy are given."], "caution": "Some of these results are doubtful; see the notes after them.", "structure": {"cell": {"a": 4.221, "b": 12.622, "c": 5.993}, "sites": [["In", "1a", 0, 0, 0], ["In", "2g", 0, 0.3454, 0.0093], ["In", "2h", 0.5, 0.1721, 0.5038], ["As", "1c", 0.5, 0, 0.2573], ["As", "2g", 0, 0.1735, 0.7608], ["Se", "1b", 0, 0.5, 0.7416], ["Se", "2h", 0.5, 0.351, 0.2812]], "relaxed_in": "r²SCAN+rVV10", "starting_structure": "a calculated one, made by putting other elements into a structure from the Materials Project or the Crystallography Open Database and relaxing it with the learned potential PET-OMat"}, "values": {"infrared_active_lines": 26, "strongest_line_cm-1": 223, "its_intensity_km_per_mol": 438, "total_intensity_km_per_mol": 2138, "highest_polar_longitudinal_frequency_cm-1": 248, "lines": [{"frequency_cm-1": 30, "symmetry": "B1 (∥ a)", "relative_intensity": 4, "raman_active": true, "kinetic_energy": "Se 91%"}, {"frequency_cm-1": 30, "symmetry": "A2", "relative_intensity": null, "raman_active": true, "kinetic_energy": "In 63%, Se 23%"}, {"frequency_cm-1": 42, "symmetry": "B2 (∥ b)", "relative_intensity": 0, "raman_active": true, "kinetic_energy": "In 57%, Se 31%"}, {"frequency_cm-1": 45, "symmetry": "B1 (∥ a)", "relative_intensity": 0, "raman_active": true, "kinetic_energy": "In 67%, As 17%, Se 16%"}, {"frequency_cm-1": 51, "symmetry": "B1 (∥ a)", "relative_intensity": 0, "raman_active": true, "kinetic_energy": "In 69%, As 28%"}, {"frequency_cm-1": 54, "symmetry": "B2 (∥ b)", "relative_intensity": 1, "raman_active": true, "kinetic_energy": "In 68%, As 18%"}, {"frequency_cm-1": 54, "symmetry": "A2", "relative_intensity": null, "raman_active": true, "kinetic_energy": "In 70%, As 21%"}, {"frequency_cm-1": 60, "symmetry": "A1 (∥ c)", "relative_intensity": 1, "raman_active": true, "kinetic_energy": "In 63%, Se 21%, As 17%"}, {"frequency_cm-1": 78, "symmetry": "A1 (∥ c)", "relative_intensity": 0, "raman_active": true, "kinetic_energy": "Se 47%, In 45%"}, {"frequency_cm-1": 80, "symmetry": "B2 (∥ b)", "relative_intensity": 1, "raman_active": true, "kinetic_energy": "In 65%, Se 19%, As 15%"}, {"frequency_cm-1": 88, "symmetry": "A1 (∥ c)", "relative_intensity": 5, "raman_active": true, "kinetic_energy": "In 64%, Se 26%"}, {"frequency_cm-1": 110, "symmetry": "B2 (∥ b)", "relative_intensity": 0, "raman_active": true, "kinetic_energy": "In 47%, Se 38%"}, {"frequency_cm-1": 142, "symmetry": "A1 (∥ c)", "relative_intensity": 4, "raman_active": true, "kinetic_energy": "Se 46%, In 39%, As 15%"}, {"frequency_cm-1": 165, "symmetry": "B2 (∥ b)", "relative_intensity": 3, "raman_active": true, "kinetic_energy": "In 54%, Se 41%"}, {"frequency_cm-1": 167, "symmetry": "B1 (∥ a)", "relative_intensity": 83, "raman_active": true, "kinetic_energy": "Se 67%, In 33%", "motion": "stretches In–Se"}, {"frequency_cm-1": 167, "symmetry": "A2", "relative_intensity": null, "raman_active": true, "kinetic_energy": "Se 67%, In 33%", "motion": "stretches In–Se"}, {"frequency_cm-1": 170, "symmetry": "A1 (∥ c)", "relative_intensity": 1, "raman_active": true, "kinetic_energy": "In 83%"}, {"frequency_cm-1": 189, "symmetry": "B2 (∥ b)", "relative_intensity": 28, "raman_active": true, "kinetic_energy": "Se 57%, As 22%, In 20%", "motion": "stretches In–Se"}, {"frequency_cm-1": 194, "symmetry": "A1 (∥ c)", "relative_intensity": 13, "raman_active": true, "kinetic_energy": "As 53%, Se 42%"}, {"frequency_cm-1": 207, "symmetry": "B2 (∥ b)", "relative_intensity": 27, "raman_active": true, "kinetic_energy": "As 55%, In 32%", "motion": "stretches In–As"}, {"frequency_cm-1": 213, "symmetry": "A1 (∥ c)", "relative_intensity": 61, "raman_active": true, "kinetic_energy": "As 48%, In 30%, Se 22%", "motion": "stretches In–As and In–Se"}, {"frequency_cm-1": 216, "symmetry": "A1 (∥ c)", "relative_intensity": 58, "raman_active": true, "kinetic_energy": "As 50%, In 37%", "motion": "stretches In–As"}, {"frequency_cm-1": 219, "symmetry": "B1 (∥ a)", "relative_intensity": 59, "raman_active": true, "kinetic_energy": "As 63%, In 37%", "motion": "stretches In–As"}, {"frequency_cm-1": 220, "symmetry": "A2", "relative_intensity": null, "raman_active": true, "kinetic_energy": "As 65%, In 34%", "motion": "stretches In–As"}, {"frequency_cm-1": 222, "symmetry": "B1 (∥ a)", "relative_intensity": 24, "raman_active": true, "kinetic_energy": "As 67%, In 33%", "motion": "stretches In–As"}, {"frequency_cm-1": 223, "symmetry": "B2 (∥ b)", "relative_intensity": 100, "raman_active": true, "kinetic_energy": "As 47%, In 35%, Se 18%", "motion": "stretches In–As"}, {"frequency_cm-1": 227, "symmetry": "A1 (∥ c)", "relative_intensity": 1, "raman_active": true, "kinetic_energy": "In 43%, Se 33%, As 24%", "motion": "stretches In–Se and In–As"}, {"frequency_cm-1": 230, "symmetry": "B2 (∥ b)", "relative_intensity": 3, "raman_active": true, "kinetic_energy": "As 71%, In 29%", "motion": "stretches In–As"}, {"frequency_cm-1": 236, "symmetry": "A1 (∥ c)", "relative_intensity": 5, "raman_active": true, "kinetic_energy": "As 50%, In 37%", "motion": "stretches In–As"}, {"frequency_cm-1": 242, "symmetry": "B2 (∥ b)", "relative_intensity": 5, "raman_active": true, "kinetic_energy": "Se 45%, In 37%, As 19%", "motion": "stretches In–Se"}]}, "ground_state": {"method": "r²SCAN+rVV10", "program": "dft", "energy_above_hull_meV_per_atom": 15, "magnetic_order": "none"}, "notes_on_the_results": {"notes": ["The second strongest line, at 167 cm⁻¹, is 83% as strong as the strongest, so a small error could make them change places.", "The Born charges, as means over directions and each element's atoms, are 2.65 for In, −2.23 for As and −2.18 for Se. A line's dipole needn't follow from the mean Born charges, since their principal values run from 2.01 to 3.42 for In and from −3.53 to −0.89 for Se.", "The remaining notes are on the crystal's structure and ground state.", "In r²SCAN+rVV10, a gap as narrow as this crystal's is often half the real one, or less."]}, "run_times": {"this_property": ["r²SCAN+rVV10 finite-difference Γ-point phonons with their ground state (11 atoms, 150 k-points): 3.2 min on 16 vCPUs (AMD EPYC).", "r²SCAN DFPT permittivity and Born charges with their ground state (11 atoms, 150 k-points, further k-points of its own for the field's response): 82 s on 16 vCPUs (AMD EPYC).", "Together these used 74 vCPU-minutes."]}}